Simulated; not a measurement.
{"fragment": "Cu(P(CH3)3)Cp", "formula": "CuPC8H14", "covered_by": "(Cp)*, 6 in the cell, or 3.3 a nm²", "abbreviations": {"Cp": "cyclopentadienyl, C5H5"}, "face": "θ-CuAl₂(001)", "about": "Part of a network of reactions for the thermal atomic layer deposition of CuAl2 on itself. The slab was cut from the crystal at rev-vdW-DF2's lattice (a = 6.044, c = 4.870 Å), and is 7.1 Å thick, with its lowest 55% of atoms held and Al outermost. In rev-vdW-DF2 it had the lowest surface energy of 29 endings of 9 low-index faces that aren't polar, each in its smallest cell, at chemical potentials midway between those of the film's equilibria with its two neighbouring solids. In rev-vdW-DF2's tests of this slab with Cl, CO and an adatom, a finer k-mesh than the energies' moved an energy of adsorption by up to 0.07 eV (5.8%), a wider cell (where the site was the same) by 0.02 eV (1.8%), and more held layers by 0.10 eV (8.0%), where the percentages are of those energies' mean size. The film is taken to be this form of the crystal, though it may grow in another, or be amorphous.", "method": "Plane-wave PAW DFT in our DFT code. rev-vdW-DF2 made the structures and vibrations, from starts that learned potentials proposed, and r²SCAN+rVV10, optB88-vdW and RPBE are single points on those structures. optB88-vdW is close kin to rev-vdW-DF2, so their agreement shows little. RPBE has no dispersion, so it binds large fragments too weakly, to the slab and to each other. A star marks what is adsorbed. Energies are electronic, with no zero-point energy unless they say so. PET-MAD ran with D3 dispersion. The slab is Al80Cu30, with its lowest 60 atoms held, in a cell of 1.83 nm² by 30 Å, with a dipole correction. Its k-mesh is 2×2 shifted for structures and 3×3 for energies, which are extrapolated from a Gaussian smearing of 0.2 eV. Each energy had a search for lower electronic states. rev-vdW-DF2's also tested for a magnet, and the other methods have spin only where it found one. In a bond or a structure the slab's atoms are marked (s) and the layer's (l), and z is from the slab's highest atom under the layer alone. Atoms count as bonded within 1.22 times the sum of their covalent radii plus 0.1 Å, and hollows of different stacking aren't told apart. Wavenumbers are with the slab held still, so by the reduced mass the stretch of a bond to one of its atoms is too low, by up to about half where that atom is much the lighter. The layer is held still too, so the stretch of a heavy atom's bond to one of its light atoms can be several times too low. The layer's copies are spectators, and whatever the equation names is added to them. Every structure has that same count, which stay whole on the slab but are arranged anew, and its energy is taken against the layer alone, as its own search arranged it, which needn't be the lowest way. What is added can squeeze the spectators into the rest of a small cell, which can cost more than on a wide face at this coverage. Only a metal atom that is added, bare or in a complex, may bond to spectators, and not if one of its ligands is their like. Any other bond to one counts as another species, and so as another step. Whether such a layer would form, or last at a process's temperature, isn't tested here.", "the_layer_alone_in_rev-vdW-DF2": {"copies_by_their_bonds": {"C to 1 Al (×3)": 3, "C to 1 Al": 2, "C to 1 Al (×2)": 1}}, "known_errors": ["Against 9 binding energies of H, O and small molecules on Ru, Rh and Ir, derived from measurements, the mean absolute error was 0.33 eV (29% of the mean size) in rev-vdW-DF2, 0.49 (43%) in r²SCAN+rVV10, 0.33 (29%) in optB88-vdW and 0.29 (25%) in RPBE. In rev-vdW-DF2, all of them were too strong. RPBE's error is mostly that of NH₃ and two alkanes, which it binds too weakly or not at all. In rev-vdW-DF2, 7 differences between them of over 0.2 eV (0.61 on average) were 25% off, and 100% had the right sign. So rev-vdW-DF2 missed our pass mark (0.2 eV and 25%, with differences under 50% off and 85% right in sign). Trends between faces are barely tested. No measured case had a halogen, a precursor or a large ligand, or was on Mo or a compound.", "In all 26 whole reactions that were checked against tabulated enthalpies (of metal halides, carbonyls and RuO₄), all four methods put the way from the gaseous precursor to the film too far uphill, by a mean 1.6 to 1.9 eV a molecule (47% to 57% of the mean size). Their spread doesn't show this error, and how it's shared among the steps is unknown.", "That check is of clean faces. Among spectators only two values were checked, water's binding among O on Ru and CO's barrier to burning among O on Rh (with 0.44 of a layer, against the measured 0.5), and the mean absolute error was 0.18 eV (20% of the mean size) in rev-vdW-DF2, 0.33 (37%) in r²SCAN+rVV10, 0.18 (21%) in optB88-vdW and 0.27 (30%) in RPBE. These are too few for a pass.", "A lower arrangement may exist. A fragment that is no step's reactant has seldom had such a start.", "Of 161 random states and tops on covered faces, a search twice as long from another seed found one lower by over 0.1 eV for 29 (18%), by 1.12 eV at most, and only a higher one for 25. It found one for 1 of the 2 that had none.", "In 14 random cases with no spin in the narrower cells, VASP's r²SCAN+rVV10 gave the saddles' heights over their two ends within 0.008 eV of this program's on average (1.0% of their mean size), and 0.04 eV at worst."], "search": "The learned potential PET-MAD relaxed 112 starts, and then 96 changes to the lowest. The starts brought the free molecule down onto the layer or into a hole in it, or took its poses from the clean face, so a lower form may lie behind a barrier. Some were set aside, as a spectator rose out of contact with the slab (22 starts); it broke up (9 starts); a spectator broke up (2 starts); two spectators came within bonding distance (2 starts); it bonded to a spectator (1 start); one of the slab's atoms left its site (1 start). Another learned potential relaxed the lowest again. DFT relaxed 5 of the proposed structures.", "reaction": "Cu(P(CH3)3)Cp(g) → Cu(P(CH3)3)(Cp)*", "its_energy_eV": {"covered": {"rev-vdW-DF2": -0.71, "r²SCAN+rVV10": -0.71, "optB88-vdW": -0.99, "RPBE": 0.49, "range": "1.48 eV, 204% of their mean size (0.28 eV without RPBE)", "signs": "differ, but only by RPBE's"}, "clean": {"rev-vdW-DF2": -1.77, "r²SCAN+rVV10": -1.78, "optB88-vdW": -1.93, "RPBE": -0.47}}, "rise_from_the_clean_face_eV": {"rev-vdW-DF2": 1.06, "r²SCAN+rVV10": 1.07, "optB88-vdW": 0.94, "RPBE": 0.96, "range": "0.13 eV, 13% of their mean size (0.13 eV without RPBE)", "signs": "agree"}, "in_rev-vdW-DF2": {"bonded": "it lies clear of the slab", "bonded_on_the_clean_face": "Cu to 3 Al; C to 1 Al", "bonds_to_the_slab_Å": "none, and the nearest contact is 3.77 Å", "own_bonds_Å": {"Cu1–P6": 2.11, "C2–P6": 1.83, "P6–C7": 1.84, "P6–C11": 1.84, "Cu1–C15": 2.21, "Cu1–C17": 2.22, "C15–C17": 1.43, "Cu1–C19": 2.21, "C17–C19": 1.43, "Cu1–C21": 2.19, "C19–C21": 1.43, "Cu1–C23": 2.19, "C15–C23": 1.43, "C21–C23": 1.43}, "bader_charge_e": 0.01, "bader_charges_e": {"Cu1": 0.33, "C2": -0.54, "P6": 1.6, "C7": -0.53, "C11": -0.52, "C15": -0.12, "C17": -0.12, "C19": -0.12, "C21": -0.14, "C23": -0.14}, "work_function_eV": {"the_layer_alone": 4.12, "with_it": 3.94}, "wavenumbers_cm-1": "26 31 36 44 48 55 61 67 75 158 161 180 191 200 202 211 215 254 256 284 397 598 602 658 705 712 729 740 747 764 828 828 831 833 840 843 925 930 944 994 996 1042 1045 1109 1243 1265 1266 1287 1330 1331 1396 1401 1407 1409 1411 1412 1415 1426 2939 2941 2945 3022 3024 3027 3040 3040 3045 3094 3118 3129 3137 3149", "to_the_nearest_spectators_Å": ["H22–H(l) 2.49", "H16–H(l) 2.57", "C21–H(l) 2.67"], "structure_Å": "Cu1 0.00 0.00 5.67; C2 -3.23 -0.87 5.44; H3 -3.14 -0.96 4.35; H4 -4.01 -1.56 5.80; H5 -3.52 0.16 5.66; P6 -1.62 -1.24 6.22; C7 -1.42 -3.03 5.87; H8 -1.26 -3.18 4.79; H9 -0.54 -3.41 6.40; H10 -2.31 -3.60 6.19; C11 -2.05 -1.24 8.00; H12 -2.89 -1.92 8.21; H13 -2.32 -0.22 8.31; H14 -1.17 -1.55 8.59; C15 0.69 1.89 4.76; H16 0.03 2.64 4.33; C17 1.15 1.85 6.10; H18 0.90 2.56 6.89; C19 2.01 0.72 6.24; H20 2.54 0.42 7.15; C21 2.08 0.06 4.98; H22 2.67 -0.83 4.76; C23 1.26 0.79 4.06; H24 1.12 0.56 3.00; H(l) 3.25 -1.64 2.49; H(l) 0.49 2.89 1.82; H(l) 3.83 0.41 2.99"}, "notes": ["Cu(P(CH3)3)(Cp)* is bound differently on the clean face (Cu to 3 Al; C to 1 Al), so the two faces' values are of unlike states."], "run_times": ["a search for a fragment's layers with the learned potential PET-MAD (260 atoms): 10,960 s on 16 vCPUs (AMD EPYC).", "anneals by molecular dynamics, and relaxations with a learned potential, and not DFT (170 atoms): 39 s on one shared H100.", "relaxations with a learned potential, and not DFT, 2 runs (170 to 194 atoms): 2 to 3 s each on one shared H100.", "rev-vdW-DF2 relaxation of a slab in our DFT code, 10 runs (170 to 194 atoms): 253 to 911 s each on 16 vCPUs (AMD EPYC, Intel Xeon).", "rev-vdW-DF2 single point on a slab in our DFT code, with a search for lower electronic states, 5 runs (170 atoms): 78 to 536 s each on 16 vCPUs (AMD EPYC, Intel Xeon).", "a search for a fragment's poses with the learned potential PET-MAD (134 atoms): 1,659 s on 16 vCPUs (Intel Xeon).", "a search for a fragment's poses among spectators with the learned potential PET-MAD (194 atoms): 4,506 s on 16 vCPUs (Intel Xeon).", "r²SCAN+rVV10 single point on a slab in our DFT code, with a search for lower electronic states, 4 runs (170 to 194 atoms): 285 to 488 s each on 16 vCPUs (AMD EPYC, Intel Xeon).", "optB88-vdW single point on a slab in our DFT code, with a search for lower electronic states, 4 runs (170 to 194 atoms): 118 to 236 s each on 16 vCPUs (AMD EPYC, Intel Xeon).", "RPBE single point on a slab in our DFT code, with a search for lower electronic states, 4 runs (170 to 194 atoms): 77 to 297 s each on 16 vCPUs (AMD EPYC, Intel Xeon).", "a run of our DFT code that needed more memory, 2 runs (194 atoms): 294 to 326 s each on 16 vCPUs (AMD EPYC).", "rev-vdW-DF2 single point on a slab in our DFT code, with a search for lower electronic states, 2 runs (194 atoms): 215 to 267 s each on 32 vCPUs (AMD EPYC, Intel Xeon).", "rev-vdW-DF2 force constants of an adsorbate by finite differences in our DFT code, 4 runs (194 atoms): 971 to 3,986 s each on 16 vCPUs (AMD EPYC, Intel Xeon).", "rev-vdW-DF2 relaxation with a molecule's height held in our DFT code, with the learned potential PET-MAD choosing the steps (194 atoms): 886 s on 16 vCPUs (Intel Xeon)."]}